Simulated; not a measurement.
{"formula": "GdYAg2Se4", "space_group": "Cmm2", "property": "Bader charges", "method": {"name": "r²SCAN, with Bader's analysis of the density", "program": "our DFT code", "known_error": "In our tests on over 100 crystals, our DFT code's and VASP's mean charges of an element differed by 0.01 e in the median, and by about 0.3 e at most, in perchlorates, where our DFT code's match a calculation with all the electrons."}, "notes": ["A Bader charge is not an oxidation state: in a salt it's usually smaller, and in an alloy it also counts how the atoms share the space.", "Our own script averages the atoms' charges, and gives any maximum of the density on a bond between two like atoms of a non-metal or metalloid to those atoms.", "The remaining notes are on the crystal's structure and ground state.", "The gap in r²SCAN is typically 20 to 30% too narrow, by our tests.", "r²SCAN can choose the wrong magnetic order, or give one to a crystal that really has none."], "values": {"mean_charges_e": {"Ag": 0.27, "Gd": 1.88, "Y": 1.98, "Se": -1.1}, "mean_basin_volumes_Å3": {"Ag": 21.6, "Gd": 17.3, "Y": 15.2, "Se": 30.9}}, "structure": {"cell": {"a": 9.615, "b": 9.62, "c": 4.306}, "sites": [["Ag", "4c", 0.25, 0.25, 0], ["Gd", "2a", 0, 0, 0.2169], ["Y", "2b", 0, 0.5, 0.7796], ["Se", "4d", 0.2031, 0, 0.7244], ["Se", "4e", 0, 0.2999, 0.2716]], "relaxed_in": "r²SCAN", "starting_structure": "a calculated one from the Open Quantum Materials Database"}, "ground_state": {"method": "r²SCAN", "program": "our DFT code", "energy_above_hull_meV_per_atom": 0, "magnetic_order": "antiferromagnetic"}, "run_times": {"this_property": ["Our DFT code, r²SCAN single point with Bader charges (16 atoms, 96 k-points, spin-polarised): 33 s on 16 vCPUs (AMD EPYC)."]}}